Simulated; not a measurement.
{"formula": "NaHg6F12", "space_group": "R-3", "property": "orbital make-up of the electronic states", "method": {"name": "r²SCAN, with Löwdin's projections of the states", "program": "our DFT code", "known_error": "In our tests on 61 crystals, our DFT code and VASP agreed within 0.05 eV on a centre and 1 point on a share nine times in ten, but another choice of orbitals often changes a share by 10 to 60% of itself, and typically moves a centre by 0.1 eV, or by 0.3 for an early metal's d and 0.7 for a metal's p."}, "notes": ["Our DFT code projects the states on free atoms' orbitals, made orthogonal by Löwdin's method, and our own script averages over energy, so counts and shares are approximate.", "A shell's centre is the mean energy of the middle 80% of its filled states, over all its element's atoms, and its marks are the means around their 10% and 90% points. Its count includes its share of the bonds, so a formally empty shell has one too.", "What a shell has below the lowest energy that is counted, as in the 2s bands of N, O and F, is left out, so its count can be short.", "Energies are from the Fermi level, and states are counted down to −12 eV, or −17 for Hg 5d. A shell may have gaps between its marks, so its centre is a mean and needn't be a level. Weight in a distant band can pull a mark far out, and the centre too.", "Densities of states are of both spins, and are converged to about 5%, except beside narrow peaks and in dips. Those at the Fermi level are averaged over about 0.1 eV, so beside a steep edge they take in its tail.", "These states are calculated without spin–orbit coupling, which would split Hg 5d."], "caution": "Some of these results are doubtful; see the notes after them.", "structure": {"cell": {"a": 10.383, "c": 9.446}, "sites": [["Na", "3a", 0, 0, 0], ["Hg", "18f", 0.0531, 0.2632, 0.6534], ["F", "18f", 0.0384, 0.2186, 0.3962], ["F", "18f", 0.04, 0.213, 0.8918]], "relaxed_in": "r²SCAN", "starting_structure": "a calculated one from the Alexandria database"}, "values": {"filled_shells": {"Hg 5d": {"electrons_per_atom": 9.9, "centre_eV": -6.25, "lower_mark_eV": -7.6, "upper_mark_eV": -3.8}, "F 2p": {"electrons_per_atom": 5.7, "centre_eV": -5.06, "lower_mark_eV": -7.4, "upper_mark_eV": -3.3}}, "states_at_the_fermi_level_per_eV_per_atom": 0.077, "mean_states_per_eV_per_atom_in_ranges_from_the_fermi_level": {"−1.5 to 0 eV": 0.035, "−0.3 to 0 eV": 0.069, "0 to 0.3 eV": 0.077, "0 to 1.5 eV": 0.12}, "shares_at_the_fermi_level_percent": {"F 2p": 22, "Hg 5d": 1, "the rest": 77}, "states_at_the_fermi_level_per_eV_per_atom_of_its_element": {"Hg 5d": 0.001, "F 2p": 0.027}}, "ground_state": {"method": "r²SCAN", "program": "our DFT code", "energy_above_hull_meV_per_atom": 37, "magnetic_order": "none"}, "notes_on_the_results": {"notes": ["Within 1.5 eV of the Fermi level the density of states, per eV and atom and averaged over about 0.1 eV, is highest (0.22) at the upper end of that range. Unaveraged, it is under 0.002, as in a gap or a very light band, from about −3.02 to −1.42 eV.", "The rest of the states lies in shells that aren't named, such as most elements' outer s, or in no orbital, as between the atoms. At the Fermi level it is so large that the named shells are a poor description. Most metals' empty p shells aren't projected on, so their neighbours' counts and shares take in part of that weight.", "The remaining notes are on the crystal's structure and ground state.", "The ground state's Fermi level lies about 1.5 eV above a gap of about 1.5 eV, with 1 electron between them for every 19 atoms."]}, "run_times": {"this_property": ["Our DFT code, r²SCAN single point with density of states (19 atoms, 6×6×6 k-mesh, 10×10×10 k-mesh for the density of states): 53 s on 16 vCPUs (Intel Xeon)."]}}